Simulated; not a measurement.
{"formula": "Sr2AlZrS5", "space_group": "Cmc2_1", "property": "band gap", "method": {"name": "HSE06, without phonons or spin–orbit coupling", "program": "dft", "known_error": "In our tests HSE06 left no gap in two magnets that are measured to have one of about 1 eV or more."}, "notes": ["The calculation keeps the crystal's symmetry, so it could miss a gap that needs orbitals or charges to order, or atoms to pair."], "caution": "The crystal's structure or ground state is in some doubt; see the notes after the results.", "values": {"band_gap_eV": 0.0, "sizes_of_the_largest_moments_within_atomic_spheres_μB": {"Zr": 0.14}}, "structure": {"cell": {"a": 3.826, "b": 17.259, "c": 12.468}, "sites": [["Sr", "4a", 0, 0.1181, 0], ["Sr", "4a", 0, 0.1332, 0.3639], ["Al", "4a", 0, 0.4417, 0.2536], ["Zr", "4a", 0, 0.2079, 0.6559], ["S", "4a", 0, 0.0467, 0.6521], ["S", "4a", 0, 0.2937, 0.0162], ["S", "4a", 0, 0.3143, 0.3062], ["S", "4a", 0, 0.352, 0.6779], ["S", "4a", 0, 0.4981, 0.9081]], "relaxed_in": "r²SCAN", "starting_structure": "a calculated one from the Alexandria database"}, "ground_state": {"method": "r²SCAN", "program": "dft", "energy_above_hull_meV_per_atom": 65, "band_gap_eV": 0.0, "magnetic_order": "ferromagnetic", "kind_of_order_is_decided_in_this_method": false}, "notes_on_the_results": {"notes": ["Neither spin has a gap at the Fermi level in HSE06.", "The remaining notes are on the crystal's structure and ground state.", "The magnetic order is undecided, since the lowest states are too close to rank with confidence. DFT often gives a metal weak moments that the real one lacks, so this one's may not be real."]}, "run_times": {"this_property": ["HSE06 single point with band energies (18 atoms, 81 k-points, bands at 6 k-points, spin-polarised): 14 min on 32 vCPUs (Intel Xeon)."]}}